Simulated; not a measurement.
{"formula": "BaRhPdAl5", "space_group": "Imm2", "property": "relaxed structure and formation energy", "method": {"name": "r²SCAN", "program": "dft", "known_error": "On alloys and other crystals with few anions or none in our tests, it missed measured formation enthalpies by 0.05 eV per atom and volumes by 1.5% on average. Its competing phases and elements may have used any of our builds. Put on one zero, their energies agreed within 0.13 meV per atom in nine of ten, but about one magnetic run in fifty ended in another state."}, "notes": ["A learned potential took the relaxation's first steps, and DFT finished it. No distortion of lower symmetry was looked for, except any that an order of spins or orbitals brings, so the crystal may be unstable against one.", "The hull is built from a list of measured and predicted phases of these elements, in the same method. Most of those were relaxed by a learned potential and then loosely by DFT, which in a few left the potential's cell as it was.", "In our tests the cohesive energies of 22 transition metals missed by 0.4 eV per atom on average, and a compound carries its elements' errors in proportion.", "The states at the Fermi level are averaged over about 0.1 eV.", "A label such as Al1 counts that element's sites, in the structure's order.", "The formation energy is relative to bcc Ba, fcc Rh, fcc Pd (ferromagnetic in r²SCAN, unlike the real metal; the moments lower that metal by about 10 meV per Pd atom) and fcc Al.", "Our list of phases has no other structure of this formula, so none was compared."], "values": {"formation_energy_eV_per_atom": -0.669, "energy_above_hull_meV_per_atom": 23, "cohesive_energy_eV_per_atom": 4.36, "band_gap_eV": 0.0, "states_at_fermi_level_per_eV_per_atom": 0.37, "unenhanced_sommerfeld_coefficient_mJ_per_K2_per_mol_of_atoms": 0.88, "density_g_per_cm3": 5.05, "volume_Å3_per_atom": 19.8, "magnetic_order": "none", "dimensions_of_bonding": 3, "is_polar": true, "nearest_neighbours_Å": {"Rh–Al": 2.34, "Pd–Al": 2.38, "Ba–Pd": 3.48}, "neighbours": {"Ba": "2 Pd at 3.48 Å, 2 Rh at 3.51 Å, 14 Al at 3.53 to 3.72 Å and 2 Ba at 4.19 Å", "Rh": "7 Al (1 at 2.34, 2 at 2.53 and 4 at 2.57 Å) and 2 Ba at 3.51 Å", "Pd": "7 Al (1 at 2.38, 2 at 2.55 and 4 at 2.61 Å) and 2 Ba at 3.48 Å", "Al1": "1 Rh at 2.34 Å, 1 Pd at 2.38 Å (Rh–Al–Pd 180°), 8 Al (4 at 3.02 and 4 at 3.04 Å) and 2 Ba at 3.66 Å", "Al2": "1 Pd at 2.55 Å, 2 Rh at 2.57 Å, 5 Al (1 at 2.69, 2 at 2.88 and 2 at 3.02 Å) and 3 Ba (2 at 3.56 and 1 at 3.70 Å) [1 more Al at 3.42 Å]", "Al3": "1 Rh at 2.53 Å, 2 Pd at 2.61 Å, 5 Al (1 at 2.79, 2 at 2.88 and 2 at 3.04 Å) and 3 Ba (2 at 3.53 and 1 at 3.72 Å) [1 more Al at 3.42 Å]"}, "lowest_mixture_of_other_formulas": [{"formula": "BaRh2Al9", "space_group": "P6/mmm", "share_of_atoms": 0.375, "formation_energy_eV_per_atom": -0.606, "structure_is_from": "OQMD"}, {"formula": "BaPdAl2", "space_group": "Cmcm", "share_of_atoms": 0.25, "formation_energy_eV_per_atom": -0.642, "structure_is_by_analogy": true}, {"formula": "BaPd2Al5", "space_group": "Immm", "share_of_atoms": 0.25, "formation_energy_eV_per_atom": -0.636, "structure_is_from": "OQMD"}, {"formula": "RhAl", "space_group": "Pm-3m", "share_of_atoms": 0.125, "formation_energy_eV_per_atom": -1.167, "structure_is_from": "the Materials Project"}], "energy_above_that_mixture_meV_per_atom": 23}, "structure": {"cell": {"a": 4.194, "b": 7.326, "c": 10.31}, "sites": [["Ba", "2a", 0, 0, 0], ["Rh", "2b", 0, 0.5, 0.2267], ["Pd", "2b", 0, 0.5, 0.7689], ["Al", "2b", 0, 0.5, 0.9997], ["Al", "4d", 0, 0.1836, 0.6657], ["Al", "4d", 0, 0.1902, 0.3343]], "relaxed_in": "r²SCAN", "before_relaxation": {"source": "a calculated one from the Open Quantum Materials Database", "space_group": "Imm2", "cell": {"a": 4.191, "b": 7.344, "c": 10.338}, "sites": [["Ba", "2a", 0, 0, 0], ["Rh", "2b", 0, 0.5, 0.2284], ["Pd", "2b", 0, 0.5, 0.7675], ["Al", "2b", 0, 0.5, 0.9994], ["Al", "4d", 0, 0.1845, 0.6612], ["Al", "4d", 0, 0.1915, 0.3388]]}}, "notes_on_the_results": {"notes": ["No moments survive from a start with parallel spins."]}, "run_times": {"relaxation_and_ground_state": ["The learned potential PET-MAD, first guess at the structure, which DFT may not use (8 atoms): 11 s on 4 vCPUs (AMD EPYC).", "r²SCAN single point, 4 runs (8 atoms): from 9 s (288 k-points, light settings) to 20 s (576 k-points) on 4 vCPUs (AMD EPYC), summing to 56 s.", "r²SCAN relaxation, 2 runs (8 atoms): 12 s (288 k-points, 6 steps) and 12 s (576 k-points, 5 steps) on 16 vCPUs (AMD EPYC).", "r²SCAN single point with band energies (8 atoms, 288 k-points, bands at 244 k-points): 14 s on 16 vCPUs (AMD EPYC).", "Together these used 15 vCPU-minutes."]}}